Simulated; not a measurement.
{"formula": "Sc4PdAgGa2", "space_group": "R-3m", "property": "electric field gradients and quadrupole couplings", "method": {"name": "r²SCAN", "program": "our DFT code", "known_error": "In our tests on 74 crystals, 83 quadrupole couplings of various elements lay typically 10% from the measured ones, and within 25% four times in five, though small ones can be far off."}, "notes": ["The gradients are for atoms at rest. Vzz is the tensor's principal value of largest size. A coupling is the size of eQVzz/h, for the isotope's tabulated quadrupole moment Q (Stone, IAEA, INDC(NDS)-0833, 2021). A site's number counts its element's sites in the structure's order.", "The gradient at Pd is what is left of large parts that cancel. In our repeats of gradients over 0.3 × 10²¹ V/m² that passed our other checks, our DFT code's and VASP's sizes differed by over a quarter at 3 of 36 sites of Pd and 12 of 55 of Pt."], "caution": "Some of these results are doubtful; see the notes after them.", "values": {"sites": {"Sc1": {"Vzz_1e21_V_per_m2": -0.35, "asymmetry": 0.0, "isotope": "45Sc", "quadrupole_coupling_size_MHz": 1.87, "highest_NQR_line_MHz": 0.401}, "Sc2": {"Vzz_1e21_V_per_m2": 0.35, "asymmetry": 0.0, "isotope": "45Sc", "quadrupole_coupling_size_MHz": 1.87, "highest_NQR_line_MHz": 0.4}, "Pd": {"Vzz_1e21_V_per_m2": 1.27, "asymmetry": 0.0, "isotope": "105Pd", "quadrupole_coupling_size_MHz": 20.3, "highest_NQR_line_MHz": 6.1}, "Ag": {"Vzz_1e21_V_per_m2": -0.89, "asymmetry": 0.0}, "Ga": {"Vzz_1e21_V_per_m2": 0.18, "asymmetry": 0.0, "Vzz_axis": "along c (towards a neighbouring Sc)", "isotope": "69Ga", "quadrupole_coupling_size_MHz": 0.757, "highest_NQR_line_MHz": 0.379}}}, "structure": {"cell": {"a": 4.75, "c": 23.225}, "sites": [["Sc", "6c", 0, 0, 0.1221], ["Sc", "6c", 0, 0, 0.3726], ["Pd", "3a", 0, 0, 0], ["Ag", "3b", 0, 0, 0.5], ["Ga", "6c", 0, 0, 0.2477]], "relaxed_in": "r²SCAN", "starting_structure": "a calculated one from the Alexandria database"}, "ground_state": {"method": "r²SCAN", "program": "our DFT code", "energy_above_hull_meV_per_atom": 14, "magnetic_order": "none"}, "notes_on_the_results": {"notes": ["By Löwdin's projections, Ga's p orbital along the axis of Vzz holds 1.01 electrons, and the two across it 1.01 each on average. These counts move charge from anions to cations, so they compare only between sites with like neighbours, and to about 0.03 electron. In our tests an imbalance of under 0.2 electron followed the gradient poorly.", "At Sc1, Sc2, Pd and Ag, a coarser mesh of k-points may change the gradient by up to a quarter, or by 0.04 × 10²¹ V/m² where it is small."]}, "run_times": {"this_property": ["Our DFT code, r²SCAN single point with electric field gradients, 2 runs (8 atoms): 8 s (1,323 k-points) and 15 s (2,916 k-points) on 16 vCPUs (AMD EPYC).", "Our DFT code, r²SCAN single point (8 atoms, 784 k-points): 23 s on 4 vCPUs (AMD EPYC).", "Together these used 7.7 vCPU-minutes."]}}